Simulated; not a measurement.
{"formula": "La2CoGe", "space_group": "P2_1/m", "property": "relaxed structure and formation energy", "method": {"name": "r²SCAN", "program": "dft", "known_error": "On magnetic metals in our tests, it missed measured formation enthalpies by 0.08 eV per atom and volumes by 2% on average. Its competing phases and elements may have used any of our builds. Put on one zero, their energies agreed within 0.13 meV per atom in nine of ten, but about one magnetic run in fifty ended in another state."}, "notes": ["DFT took every step of the relaxation. No distortion of lower symmetry was looked for, except any that an order of spins or orbitals brings, so the crystal may be unstable against one.", "The hull is built from a list of measured and predicted phases of these elements, in the same method. Most of those were relaxed by a learned potential and then loosely by DFT, which in a few left the potential's cell as it was.", "In our tests the cohesive energies of 22 transition metals missed by 0.4 eV per atom on average, and a compound carries its elements' errors in proportion.", "The states at the Fermi level are averaged over about 0.1 eV.", "A label such as La1 counts that element's sites, in the structure's order.", "The formation energy is relative to double hcp La, ferromagnetic fcc Co (lower in r²SCAN than its usual form) and diamond Ge.", "Our list of phases has no other structure of this formula, so none was compared.", "r²SCAN puts the magnetic metals Cr, Fe and Co too low in energy beside many of their compounds, so one that has been made can seem unstable, most of all where that element is among its competing phases. In our tests, the formation energies of CoSb, Co₂P, Zr₂Co, HfCo₂, FeGe, FeSi and Cr₃Si lay about 0.1 to 0.2 eV per atom above measured ones, but those of Pt's alloys with Cr or Fe (CrPt₃, FePt, FePt₃ and Fe₃Pt) lay about as far below.", "r²SCAN can give a metal moments that are too large, or that the real one lacks, and can choose the wrong order."], "caution": "Some of these results are doubtful; see the notes after them.", "structure": {"cell": {"a": 6.152, "b": 4.292, "c": 8.437, "beta": 111.31}, "sites": [["La", "2e", 0.1935, 0.25, 0.4178], ["La", "2e", 0.7108, 0.25, 0.9402], ["Co", "2e", 0.1586, 0.25, 0.7798], ["Ge", "2e", 0.6413, 0.25, 0.2928]], "relaxed_in": "r²SCAN", "before_relaxation": {"source": "a guess, made by putting other elements into a known structure and scaling its cell", "space_group": "P2_1/m", "cell": {"a": 5.993, "b": 4.173, "c": 8.406, "beta": 110.1}, "sites": [["La", "2e", 0.1844, 0.25, 0.4088], ["La", "2e", 0.723, 0.25, 0.947], ["Co", "2e", 0.1346, 0.25, 0.7899], ["Ge", "2e", 0.6403, 0.25, 0.2932]]}}, "values": {"formation_energy_eV_per_atom": -0.422, "energy_above_hull_meV_per_atom": 170, "cohesive_energy_eV_per_atom": 4.54, "band_gap_eV": 0.0, "states_at_fermi_level_per_eV_per_atom": 0.67, "unenhanced_sommerfeld_coefficient_mJ_per_K2_per_mol_of_atoms": 1.58, "density_g_per_cm3": 6.55, "volume_Å3_per_atom": 25.94, "magnetic_order": "antiferromagnetic", "kind_of_order_is_decided_in_this_method": false, "net_moment_μB_per_formula_unit": 0.0, "dimensions_of_bonding": 3, "is_polar": false, "nearest_neighbours_Å": {"Co–Ge": 2.65, "La–Co": 3.07}, "neighbours": {"La1": "3 Co (2 at 3.07 and 1 at 3.14 Å), 4 Ge (2 at 3.13, 1 at 3.17 and 1 at 3.29 Å) and 4 La (2 at 3.82 and 2 at 3.92 Å)", "La2": "4 Co (2 at 3.07, 1 at 3.17 and 1 at 3.48 Å), 3 Ge (1 at 3.16 and 2 at 3.17 Å) and 7 La at 3.78 to 4.05 Å", "Co": "2 Ge at 2.65 Å (108° apart) and 7 La at 3.07 to 3.48 Å", "Ge": "2 Co at 2.65 Å (108° apart) and 7 La at 3.13 to 3.29 Å"}, "lowest_mixture_of_other_formulas": [{"formula": "La4Ge3", "space_group": "I-43d", "share_of_atoms": 0.583, "formation_energy_eV_per_atom": -0.974, "structure_is_by_analogy": true}, {"formula": "LaCo", "space_group": "P6_3/mmc", "share_of_atoms": 0.25, "formation_energy_eV_per_atom": -0.07, "structure_is_from": "our own calculations"}, {"formula": "LaCo3", "space_group": "R-3m", "share_of_atoms": 0.167, "formation_energy_eV_per_atom": -0.036, "structure_is_from": "Alexandria"}], "energy_above_that_mixture_meV_per_atom": 170, "lower_form_from_a_second_start": {"space_group": "P2_1/m", "cell": {"a": 5.99, "b": 4.486, "c": 8.664, "beta": 116.91}, "sites": [["La", "2e", 0.1759, 0.25, 0.4121], ["La", "2e", 0.7065, 0.25, 0.9559], ["Co", "2e", 0.2699, 0.25, 0.7591], ["Ge", "2e", 0.611, 0.25, 0.2971]]}}, "notes_on_the_results": {"notes": ["A second start reached a lower form with another magnetic state, so the kind of order isn't decided.", "Started from a learned potential's guess instead, DFT relaxes the crystal into another form, with space group P2_1/m and 25.95 Å³ per atom, which is 9 meV per atom lower, and which the energy above the hull doesn't count. That form has no moments.", "Neighbours in that form: La1 has 3 Co (1 at 2.80 and 2 at 3.28 Å), 4 Ge (1 at 3.06 and 3 at 3.18 Å) and 3 La (1 at 3.67 and 2 at 3.83 Å). La2 has 3 Co (1 at 2.39 and 2 at 3.29 Å), 3 Ge (2 at 3.11 and 1 at 3.26 Å) and 5 La (3 at 3.67 and 2 at 3.94 Å). Co has 6 La (1 at 2.39, 1 at 2.80 and 4 at 3.28 to 3.29 Å) and 2 Ge at 2.47 Å. Ge has 2 Co at 2.47 Å (131° apart) and 7 La at 3.06 to 3.26 Å.", "The other values and the later notes are of the crystal, and not of that form.", "A non-collinear magnetic order, of which none was calculated, is likely to be lower."]}, "run_times": {"relaxation_and_ground_state": ["The learned potential PET-OMat, first guess at the structure, which DFT may not use (8 atoms): 11 s on 4 vCPUs (AMD EPYC).", "r²SCAN single point, 4 runs (8 atoms): from 13 s (240 k-points, light settings) to 22 s (50 k-points, spin-polarised) on 4 vCPUs (AMD EPYC), summing to 67 s.", "r²SCAN single point, 18 runs: from 12 s (8 atoms, 420 k-points) to 48 s (8 atoms, 420 k-points, spin-polarised) on 16 vCPUs (AMD EPYC), summing to 6.5 min.", "r²SCAN relaxation, 5 runs (8 atoms, spin-polarised): from 14 s (80 k-points, 5 steps) to 82 s (200 k-points, 14 steps) on 16 vCPUs (AMD EPYC), summing to 3.9 min.", "r²SCAN single point with band energies (8 atoms, 420 k-points, bands at 324 k-points, spin-polarised): 82 s on 16 vCPUs (AMD EPYC).", "Together these used 3.2 vCPU-hours."]}}